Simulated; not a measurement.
{"defect": "Y in place of Al", "place": "0.5 Å into the amorphous In₃GaZn₂O₈ from interface 1, amorphous In₃GaZn₂O₈ under amorphous Al₂O₃", "stack": "amorphous Al₂O₃ on amorphous In₃GaZn₂O₈", "series": ["an impurity on one Al site of amorphous Al₂O₃ (at atom Al179) in a stack of amorphous Al₂O₃ on amorphous In₃GaZn₂O₈, by its element"], "model": "The clean cell has 270 atoms and is 11.0 × 11.0 Å in the plane. It repeats 15 Å of amorphous In₃GaZn₂O₈ and 12 Å of amorphous Al₂O₃, with no vacuum. The periodic stack has 15 Å of amorphous In₃GaZn₂O₈ and 12 Å of amorphous Al₂O₃, with two abrupt interfaces and no hydrogen. Both glasses were melted and quenched together, with walls to keep their cations from mixing, on the learned potential NEP89, and then annealed on the learned potential PET-MAD, while a restraint kept the layers from polarising along the normal. This one was chosen from 8 that r²SCAN relaxed, by their energies, gaps, built-in fields and odd coordinations. It was quenched as InGaZnO₄, and In then replaced half of the Ga, evenly in depth and on the sites with more neighbours. r²SCAN aged it by keeping whichever of 882 local disturbances lowered it, and relaxed its atoms and its period at a fixed area. The glass rearranged on that replacement, with atoms moving by up to 2.1 Å, so a site may have other neighbours than in the InGaZnO₄ stack. It is one model of many possible local structures.", "method": "Plane-wave PAW DFT in our DFT code, with waves that fade out about a cutoff of 510 eV and end at 561, the one k-point (¼, ¼, ¼) and 0.01 eV of Gaussian smearing. The meta-GGA r²SCAN and the screened hybrid HSE06 each relaxed all the atoms, at a fixed lattice. The learned potential PET-MAD, which knows no charge, relaxed 40 starts near this site and proposed 9 forms. Rough neutral single points, and then the relaxed states' orbitals, suggested which charges could be stable with the Fermi level between about -0.1 and 3.9 eV on HSE06's scale below. No charge past ±4 was tried, nor past ±2 in a cell that differs from the clean one only by an O atom or an added H. r²SCAN relaxed the likeliest forms, and some that were built by rule, with the charge 0 or −1. In each charge that it held, it also relaxed any new form among the lowest two that another learned potential found from those forms and 32 or more distortions. That search had two rounds, whose starts and forms are counted together, repeats included. The second had more and other distortions, and handed up to twice as many forms to r²SCAN. HSE06 relaxed the lowest of them and further starts, with the charge 0 or −1. Each charge's lowest state was then solved again, in every functional, with a free spin and a search for lower electronic states. A charge counts only if it stays at the defect. Its periodic images are removed by this study's own solution of Komsa and Pasquarello's model, with a Gaussian charge and a fitted dipole between layers of calculated permittivity, lined up at the far atoms. As a check, HSE06 relaxed each state again in a cell of twice the area, without that search. A layer's band edges are calculated apart, in the same functional on a k-mesh, and lined up by the potential at its inner atoms. They are the bulk material's, and lack a thin layer's confinement, though a monolayer's are those of the lone sheet. A crystal's have r²SCAN's shift from spin–orbit coupling, which nothing else has, and a glass's lie in the tails of its bands. No energy has vibrations or temperature.", "known_errors": "Against 10 measured levels of dangling bonds at Si and SiC under SiO₂, HSE06 was 0.58 eV off on average (28% of the gap). That failed our check, as it did no better between like cases than predicting no change. On Si its +1/0 levels were on average 0.31 eV too low (28%), and its 0/−1 levels 0.13 eV too high (12%). On SiC those of a C adatom over a second-layer C, which may not be the measured centre, were 2.01 eV too high (62%). Against 46 measured levels of main-group defects in bulk crystals, placed in the middle of such stacks' channels, HSE06 gave a value for 43, and was 0.13 eV off on average (7% of the gap). That missed our marks, but beat predicting no change between like cases. Against 24 measured levels of transition metals placed likewise, HSE06 was 0.18 eV off on average (13% of the gap). That passed our check. Against 9 measured levels in insulators, which are less surely assigned, HSE06 gave a value for 7, and was 0.54 eV off on average (8% of the insulator's calculated gap), mostly too low. That missed our marks, but beat predicting no change between like cases. Against 36 measured valence offsets at insulators, HSE06 was 0.73 eV off on average (36% of their size), mostly too low. That missed our marks, but beat predicting no change between like cases. HSE06's isotropic hyperfine couplings were a median of 22% from 9 measured ones. That missed our marks, but beat predicting no change between like cases. A 4×4 k-mesh moved r²SCAN's formation energies of seven defects by up to 0.03 eV (about 1%) in a stack on Si that is 12 Å wide, and a Si vacancy's by 0.18 eV (about 5%) in one of 11 Å. The search for forms had one round unless the method says two, and it can miss a lower one, above all in a glass. After one round, a harder search put some charge over 0.1 eV lower in r²SCAN in 18 of 70 random defects, by 0.55 eV on average (19% of those formation energies) and up to 1.3. After two, a third round did so in 8 of 50 others, by 0.47 eV on average (23% of those formation energies) and up to 1.0. A state with fewer than two unpaired electrons had our DFT code's light search for lower electronic states, and its standard one lowered none of 180 such states. In 139 defects, VASP's r²SCAN levels on the same structures differed by 0.02 eV on average (0.8% of the first layer's HSE06 gap).", "notes": ["None of the other charges that were tried gave HSE06 a deep level in that range. This cell can't show a shallow level.", "In HSE06 the valence band of amorphous Al₂O₃ reaches into the gap of amorphous In₃GaZn₂O₈, to 0.17 eV, so a level or a Fermi level under that lies in that band."], "conventions": "Edges, levels and orbitals count from each functional's own valence edge of amorphous In₃GaZn₂O₈, where that layer comes nearest to the defect. A formation energy has the Fermi level there, and exchanges atoms with hcp Y and fcc Al. A solid element has its r²SCAN structure, a dense k-mesh, and no spin unless it's Cr, Mn, Fe, Co or Ni. A hybrid's energy for a metal is a doubtful zero, as the program often warned there of an unstable state, and its search lowered Co and Ni by 0.1 to 0.3 eV an atom. Atoms keep their numbers in the clean stack. The near atoms' places count from the defect's centre, with z across the layers. Each is at its periodic image nearest that, so a bond may cross the cell's edge. An IAO charge is an atom's charge in our DFT code's intrinsic atomic orbitals.", "the_site_in_the_clean_stack_in_HSE06": {"atoms": [{"atom": "Al179", "bonds_angstrom": ["O 1.762", "O 1.816", "O 1.844", "O 1.869", "O 2.092"], "iao_charge": 1.27}]}, "band_edges_eV": {"HSE06": {"amorphous In₃GaZn₂O₈": {"valence": 0.0, "conduction": 2.26}, "amorphous Al₂O₃": {"valence": 0.17, "conduction": 5.61}}, "HISS": {"amorphous In₃GaZn₂O₈": {"valence": 0.0, "conduction": 3.19}, "amorphous Al₂O₃": {"valence": 0.08, "conduction": 6.59}}, "TASK": {"amorphous In₃GaZn₂O₈": {"valence": 0.0, "conduction": 2.07}, "amorphous Al₂O₃": {"valence": 0.05, "conduction": 6.17}}, "r²SCAN": {"amorphous In₃GaZn₂O₈": {"valence": 0.0, "conduction": 1.18}, "amorphous Al₂O₃": {"valence": 0.16, "conduction": 4.53}}}, "lowest held charges as the Fermi level rises through the gap of amorphous In₃GaZn₂O₈": {"HSE06": ["0"], "HISS": ["0"], "TASK": ["0"], "r²SCAN": ["0"]}, "charge_states": [{"charge": "0", "formation_energy_eV": {"HSE06": -0.53, "HISS": -0.58, "r²SCAN": -0.59}, "in_HSE06": {"net_spin_moment_mu_B": 0, "atoms": [{"atom": "Y271", "bonds_angstrom": {"O112": 2.076, "O106": 2.127, "O216": 2.154, "O62": 2.206, "O134": 2.349}, "iao_charge": 1.25}], "new_bonds_angstrom": {"In31–O218": 2.44, "O62–Y271": 2.21, "O106–Y271": 2.13, "O112–Y271": 2.08, "O134–Y271": 2.35, "O216–Y271": 2.15}, "largest_move_of_a_host_atom_angstrom": {"within 5 Å": 0.45, "beyond": 0.18}, "included_correction_for_periodic_images_eV": 0.0, "near_atoms_angstrom": {"Y271": [0.0, 0.0, 0.0], "O112": [0.5, 0.37, -1.98], "O106": [0.12, -2.11, 0.2], "O216": [-2.08, -0.54, 0.09], "O62": [-0.21, 1.76, 1.32], "O134": [2.05, 0.35, 1.08], "Ga11": [-1.71, -2.36, 0.06], "Al182": [1.48, 1.88, 1.92], "Zn59": [0.37, 2.3, -2.12], "In31": [1.91, -1.27, -2.47], "Al192": [-1.76, 1.75, 2.32], "O215": [-1.73, 0.02, 3.03], "Al149": [3.51, 0.07, 0.08], "O84": [1.2, 3.38, -0.68], "O130": [3.3, -0.1, -1.65], "In25": [1.68, -3.15, 1.05], "O117": [2.59, -2.71, -0.83]}}, "change of HSE06's formation energy in a cell of twice the area, eV": 0.01, "higher_forms_without_the_electronic_search": {"HSE06": [{"eV_higher": 0.24, "net_spin_moment_mu_B": 0, "new_bonds_angstrom": {"In3–O216": 2.28, "Ga11–O264": 1.84, "In14–O62": 2.48, "In31–O218": 2.44, "Zn44–O104": 2.12, "O62–Y271": 2.24, "O106–Y271": 2.14, "O112–Y271": 2.06, "O134–Y271": 2.35, "Al192–O216": 1.95, "O216–Y271": 2.24}, "broken_bonds_angstrom": {"In3–O74": 2.85, "Ga11–O216": 4.22, "Zn44–O264": 2.84, "O98–Al192": 2.32, "Al184–O200": 2.53}}], "r²SCAN": [{"eV_higher": 0.18, "net_spin_moment_mu_B": 0, "new_bonds_angstrom": {"In3–O216": 2.29, "Ga11–O264": 1.85, "In14–O62": 2.46, "Zn44–O104": 2.12, "O62–Y271": 2.25, "O106–Y271": 2.15, "O112–Y271": 2.08, "O134–Y271": 2.36, "Al192–O216": 1.94, "O216–Y271": 2.25}, "broken_bonds_angstrom": {"In3–O74": 2.71, "Ga11–O216": 4.23, "Zn44–O264": 2.78, "O98–Al192": 2.36, "Al184–O200": 2.55}}, {"eV_higher": 0.94, "net_spin_moment_mu_B": 0, "new_bonds_angstrom": {"In14–O62": 2.2, "O62–Y271": 2.1, "O82–Al182": 1.85, "O106–Y271": 2.19, "O112–Y271": 2.12, "O134–Y271": 2.25, "O216–Y271": 2.24}, "broken_bonds_angstrom": {"O62–Al182": 3.4, "O82–Al171": 2.75, "O82–Al176": 2.52, "Al176–O228": 2.47}}]}}], "to_add_to_HSE06's_formation_energies_eV": {"with Al from amorphous Al₂O₃ that is in equilibrium with the element O": -7.49}, "charges_tried_and_not_held": {"HSE06": {"−1": "an electron lay in the stack's own empty states, wholly or in part"}, "r²SCAN": {"−1": "an electron lay in the stack's own empty states, wholly or in part"}}, "agreement_of_the_functionals": {"formation_energies_of_one_sign": "1 of 1"}, "run_times": ["r²SCAN relaxation in our DFT code, 9 runs (270 atoms): 64 to 401 s each on 16 vCPUs (AMD EPYC, Intel Xeon).", "search of the defect's forms with the learned potential PET-MAD, 2 runs (270 atoms): 205 to 361 s each on 16 vCPUs (AMD EPYC, Intel Xeon).", "r²SCAN single point with a search for lower states in our DFT code, 2 runs (270 atoms): 129 to 345 s each on 16 vCPUs (AMD EPYC).", "r²SCAN rough single points on the proposed forms in our DFT code, 3 runs (270 atoms): 35 to 113 s each on 16 vCPUs (AMD EPYC).", "relaxations with a learned potential, and not DFT, 2 runs (270 atoms): 7 to 16 s each on one shared H100.", "HSE06 relaxation in our DFT code, 3 runs (270 to 540 atoms): 17 to 32 s each on one H200.", "HSE06 single point with a search for lower states in our DFT code (270 atoms): 598 s on 32 vCPUs (AMD EPYC).", "HSE06 relaxation in our DFT code (270 atoms): 564 s on 16 vCPUs (AMD EPYC).", "HSE06 relaxation in our DFT code, 2 runs (270 to 540 atoms): 29 to 39 s each on one H100.", "HSE06 single point with a search for lower states in our DFT code (270 atoms): 34 s on one H200.", "HISS single point with a search for lower states in our DFT code (270 atoms): 64 s on one H100.", "HISS single point with a search for lower states in our DFT code (270 atoms): 909 s on 32 vCPUs (Intel Xeon).", "TASK single point with a search for lower states in our DFT code, 2 runs (270 atoms): 136 to 276 s each on 16 vCPUs (AMD EPYC)."]}